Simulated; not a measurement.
{"molecule": "Cr(C6H6)(CO)2", "what": "The cross section and rate for the ionisation of (benzene)dicarbonylchromium by electrons, with its polarisability, in the gas", "formula": "C8H6CrO2", "ligands": {"C6H6": "benzene", "CO": "carbonyl"}, "about": "Each species is calculated as one molecule in vacuum, in its lowest form found. Molecules are chosen to fill series, and some have never been made.", "series": ["The ions of M(C6H6)(CO)2, in the gas", "The ions of Cr(C6H6)(CO)ₙ, in the gas"], "method": {"structure": "The lowest form found of the neutral, a triplet, from starts that the learned potential OrbMol-v2 proposed. It was relaxed in ωB97X-D3(BJ), in PySCF.", "cross_section": "The binary-encounter-Bethe (BEB) model of Kim and Rudd (Phys. Rev. A 50, 3954), a formula with no fitted constant, on the binding and kinetic energies of Hartree–Fock orbitals from PySCF 2.15.1. Those are in def2-TZVP. The level with the largest share (79%) of the orbital that ωB97X-D3(BJ)'s ion lacks is moved to ωB97M-V's vertical ionisation energy, as is any that lies above that, and the others keep Hartree–Fock's energies, which are often too deep. The rates depend strongly on those levels, so they're rougher than the peak. It's the total over all the ions that a collision gives, but leaves out excitation followed by autoionisation. Orbitals of like energies are listed together. Atoms beyond Ne have that basis uncontracted, and SBKJC core potentials, after Huo and Kim (Chem. Phys. Lett. 319, 576). Ionisation from those cores is left out.", "on_G₀W₀'s_levels": "The same sum, on ωB97X-D3(BJ)'s orbitals in that basis, with their binding energies from PySCF's G₀W₀ (density-fitted, by analytic continuation), and with no level moved. Each estimates a band of the photoelectron spectrum, without spin–orbit coupling, though beyond about 20 eV a real band often breaks up into satellites. Levels that DFT puts deeper than 40 eV only keep DFT's energies, and are marked so. A level's make-up is Löwdin's, in the free atoms' orbitals. Each spin has levels of its own, which only roughly stand for the ion's multiplets.", "dipole_and_polarisability": "ωB97M-V without its VV10 term, in PySCF, with all electrons in x2c-TZVPPall and diffuse functions. The polarisability is the electronic part alone, from the dipole in small static fields."}, "checks_against_measurements": ["On 1 measured peak cross section of a transition metal's compound, BEB on Hartree–Fock's levels is off by 0.30 Å² (2.0%), but that is too few to judge. BEB on G₀W₀'s levels is off by 9.7%.", "The rates, and the cross sections away from the peak, aren't checked.", "On 23 measured first photoelectron bands of transition metals' compounds (mostly closed shells), G₀W₀ is off by a mean of 0.25 eV (2.6%) and at most 0.7 eV, which passes the limit of 5% that was set beforehand. Their deeper levels aren't checked.", "On 16 measured polarisabilities (of hydrides, halides, three metallocenes and OsO4), ωB97M-V is off by a mean of 0.31 Å³ (3.6%), which passes the limit of 6% that was set beforehand, as do its trends. It had no case like this one, so this counts as unchecked."], "doubts": ["Some of these results are doubtful; see the notes after them."], "vertical_ionisation_energy_eV": {"ωB97M-V": 6.43, "PBE0-D3(BJ)": 6.63, "r²SCAN-D4": 6.9, "B2GP-PLYP-D3(BJ)": 6.5}, "Hartree–Fock_orbitals_[binding_eV,kinetic_eV,electrons]": [[6.0, 37.4, 1, "moved to the ionisation energy"], [6.0, 46.2, 1, "moved to the ionisation energy"], [9.4, 58.8, 1], [10.0, 33.5, 1], [11.4, 113.2, 1], [11.5, 30.5, 1], [11.8, 32.6, 1], [12.1, 123.8, 1], [12.9, 96.3, 1], [13.1, 132.7, 1], [13.8, 36.2, 2], [14.0, 36.9, 1], [14.2, 42.1, 2], [14.7, 32.2, 1], [15.9, 47.6, 2], [16.3, 51.2, 3], [16.6, 52.4, 3], [16.7, 38.5, 2], [16.8, 31.7, 1], [17.1, 40.3, 3], [17.5, 51.2, 3], [17.7, 45.8, 1], [18.0, 34.3, 2], [19.8, 25.6, 1], [19.9, 28.7, 1], [21.2, 68.6, 3], [21.7, 65.0, 1], [22.8, 38.8, 3], [23.3, 39.1, 1], [27.8, 41.2, 1], [28.4, 42.0, 3], [32.0, 38.9, 2], [40.2, 77.3, 4], [54.4, 82.6, 1], [56.2, 81.6, 2], [64.4, 83.5, 2], [65.5, 83.8, 1], [91.4, 45.3, 1], [99.0, 45.7, 1], [306.8, 435.9, 16], [561.3, 794.4, 4]], "BEB_cross_section_Å²": {"8 eV": 0.497, "10 eV": 1.13, "12 eV": 1.9, "15 eV": 3.37, "20 eV": 6.83, "30 eV": 13.1, "50 eV": 18.8, "70 eV": 20.5, "100 eV": 20.5, "200 eV": 17.0, "500 eV": 10.4, "1000 eV": 6.4}, "its_peak": {"eV": 83, "Å²": 20.7}, "BEB_rate_coefficient_for_Maxwellian_electrons_m³_per_s": {"kT = 2 eV": {"value": 1.4e-15, "with_the_methods'_highest_and_lowest_ionisation_energies": [1e-15, 1.4e-15]}, "kT = 3 eV": {"value": 6.4e-15, "with_the_methods'_highest_and_lowest_ionisation_energies": [5.4e-15, 6.4e-15]}, "kT = 5 eV": {"value": 3e-14, "with_the_methods'_highest_and_lowest_ionisation_energies": [2.8e-14, 3e-14]}, "kT = 10 eV": {"value": 1.4e-13, "with_the_methods'_highest_and_lowest_ionisation_energies": [1.3e-13, 1.4e-13]}}, "on_G₀W₀'s_levels": {"G₀W₀_levels_[binding_eV,kinetic_eV,electrons,make-up]": [[6.4, 74.2, 1, "55% Cr 3d, 38% C 2p"], [6.4, 83.1, 1, "59% Cr 3d, 22% C 2p"], [6.8, 94.0, 1, "57% Cr 3d, 28% C 2p"], [7.1, 101.7, 1, "70% Cr 3d"], [7.3, 97.8, 1, "72% Cr 3d, 20% C 2p"], [7.5, 124.0, 1, "84% Cr 3d"], [10.6, 35.6, 3, "89% C 2p"], [10.7, 43.8, 1, "80% C 2p"], [12.9, 38.1, 6, "70% C 2p"], [13.5, 55.0, 2, "32% C 2s, 30% C 2p"], [14.8, 52.8, 7, "64% O 2p, 31% C 2p"], [14.9, 43.8, 2, "46% C 2p, 28% O 2p"], [15.0, 51.1, 1, "60% O 2p, 34% C 2p"], [15.3, 35.3, 4, "66% C 2p, 22% H 1s"], [15.4, 39.4, 2, "94% C 2p"], [16.4, 35.4, 2, "41% H 1s, 35% C 2p"], [18.0, 67.7, 4, "50% O 2p, 21% C 2s"], [18.1, 27.0, 2, "59% C 2p, 26% H 1s"], [20.2, 39.6, 4, "49% C 2p, 32% C 2s"], [24.2, 42.9, 4, "59% C 2s, 26% C 2p"], [27.1, 39.6, 2, "67% C 2s"], [33.7, 78.4, 4, "58% O 2s"], [50.6, 82.4, 2, "98% Cr 3p", "DFT's"], [51.3, 82.3, 1, "98% Cr 3p", "DFT's"], [53.2, 83.1, 3, "98% Cr 3p", "DFT's"], [80.9, 45.3, 1, "95% Cr 3s", "DFT's"], [83.1, 45.5, 1, "95% Cr 3s", "DFT's"], [280.9, 435.4, 16, "99% C 1s", "DFT's"], [524.5, 793.7, 4, "100% O 1s", "DFT's"]], "BEB_cross_section_Å²": {"8 eV": 0.503, "10 eV": 1.36, "12 eV": 2.4, "15 eV": 4.44, "20 eV": 9.32, "30 eV": 16.8, "50 eV": 23.3, "70 eV": 25.0, "100 eV": 24.8, "200 eV": 20.4, "500 eV": 12.4, "1000 eV": 7.61}, "its_peak": {"eV": 80, "Å²": 25.2}, "BEB_rate_coefficient_for_Maxwellian_electrons_m³_per_s": {"kT = 2 eV": 1.6e-15, "kT = 3 eV": 8.2e-15, "kT = 5 eV": 3.9e-14, "kT = 10 eV": 1.8e-13}, "agreement": "Its first level, at 6.38 eV, is 1% below ωB97M-V's vertical ionisation energy. Its peak is 22% above that on Hartree–Fock's levels, and its rate at kT = 3 eV is 27% above theirs."}, "in_ωB97M-V": {"dipole_moment_D": 3.11, "mean_polarisability_Å³": 19.4}, "atoms_in_ωB97X-D3(BJ)_Å": "Cr 0.000 0.000 0.000; C 1.893 -0.854 -0.561; C 1.896 0.472 -1.043; C 1.494 1.533 -0.205; C 1.247 1.283 1.193; C 1.410 -0.020 1.708; C 1.645 -1.104 0.836; H 2.115 -1.686 -1.230; H 2.058 0.659 -2.107; H 1.406 2.547 -0.598; H 0.973 2.108 1.852; H 1.196 -0.214 2.762; H 1.679 -2.125 1.218; C -1.441 1.235 -0.030; O -2.259 2.041 -0.028; C -0.973 -1.565 -0.454; O -1.492 -2.554 -0.724", "notes_on_the_results": {"doubts": ["The methods disagree on the spin of Cr(C6H6)(CO)2: the singlet is lower in B2GP-PLYP-D3(BJ), by up to 1.10 eV. The relaxed Cr(C6H6)(CO)2 is taken as the triplet in every method.", "In the reference determinant of B2GP-PLYP-D3(BJ), Cr(C6H6)(CO)2 is a mixture of spins (⟨S²⟩ is 2.70, against 2.00 for a pure triplet), which makes B2GP-PLYP-D3(BJ) less sure."]}, "run_times": ["ωB97X-D3(BJ) relaxations of a neutral species, with its vibrations, and its single points in four functionals and with spin–orbit coupling, and its ions at that structure, its Hartree–Fock orbitals and its dipole in small fields, in PySCF (17 atoms): 3,519 s on 8 vCPUs (AMD EPYC).", "ωB97X-D3(BJ) single points of a neutral and its cation, with the neutral's Hartree–Fock orbitals and G0W0 levels, in PySCF (17 atoms): 645 s on 8 vCPUs (AMD EPYC)."]}